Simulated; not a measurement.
{"formula": "InF3", "space_group": "R-3c", "property": "the gap and the moments in a hybrid functional", "method": {"name": "a hybrid functional, starting from the crystal as relaxed in r²SCAN", "program": "dft", "settings": {"hybrid": "r2SCANh"}, "run_in": "r²SCANh", "as_run": ["The DFT code calculated the crystal as relaxed in r²SCAN, with no atom moved, in r²SCANh, which has 10% exact exchange at every range, with the rest of exchange and correlation from r²SCAN."], "in_general": "Bands and any moments are made self-consistent in the hybrid from the ground state's magnetic order, with atoms held and without spin–orbit coupling. The less a crystal screens, the more exact exchange it needs. In our tests against 125 nonmagnetic solids' measured gaps, HSE06 was mostly nearer where PBE0 gave under 5 eV, which averaged 0.5 too wide. PBE0 was nearer above. Beyond 6.5 eV both fell short. The DFT code gives the levels and the moments, and our own scripts find the band edges among them."}, "notes": ["The DFT code calculated the crystal as relaxed in r²SCAN, with no atom moved, in r²SCANh, which has 10% exact exchange at every range, with the rest of exchange and correlation from r²SCAN."], "structure": {"cell": {"a": 5.296, "c": 14.602}, "sites": [["In", "6b", 0, 0, 0], ["F", "18e", 0.3671, 0, 0.25]], "relaxed_in": "r²SCAN", "starting_structure": "a measured one from the Crystallography Open Database"}, "values": {"band_gap_by_r²SCANh_in_eV": 6.18}, "notes_on_the_results": {"notes": ["Band gap (r²SCANh): 6.18 eV, indirect, from the zone-boundary point k = (0, 0.5, 1) to Γ. The least direct gap is 6.20 eV, at Γ. r²SCAN's own gap is 5.13 eV, and its least direct gap is 5.18 eV. Here k is in the reciprocal axes of the conventional cell."]}, "run_times": {"this_calculation": ["r²SCANh single point with band energies (8 atoms, 50 k-points, bands at 3 k-points): 9 s on 16 vCPUs (AMD EPYC)."]}}